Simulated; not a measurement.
{"formula": "TmIr", "space_group": "Pm-3m", "property": "Mössbauer parameters", "of": {"nucleus": "193Ir"}, "method": {"name": "r²SCAN", "program": "our DFT code", "known_error": "In our tests its isomer shifts missed 7 measured ones by 0.12 mm/s on average, of a range of 2.5, but none was in an alloy."}, "notes": ["The parameters are for atoms at rest. They are calculated with harder PAW data than usual. Velocities are for the γ ray of 73 keV.", "The hyperfine field rests on the calculated magnetic order, leaves out its orbital and dipolar parts, which can be as large, and isn't given as a value. It has hardly been tested at this nucleus, and may be several times off.", "The line was fitted to shifts from −2.26 to +0.26 mm/s, so one outside that range may be further off.", "The values leave out spin–orbit coupling.", "The remaining notes are on the crystal's structure and ground state.", "Tm is calculated as trivalent, with its 4f electrons held in the core, so their moment and levels are left out. Its PAW file is pslibrary's, regenerated with an added f projector that was set by agreement with VASP.", "The ground state's values with spin–orbit coupling are our DFT code's without it, plus the changes that VASP finds in r²SCAN, since our DFT code can't add it with our PAW files that hold 4f electrons in the core."], "caution": "The crystal's structure or ground state is in some doubt; see the notes after the results.", "structure": {"cell": {"a": 3.353}, "sites": [["Tm", "1a", 0, 0, 0], ["Ir", "1b", 0.5, 0.5, 0.5]], "relaxed_in": "r²SCAN", "starting_structure": "a measured one from the Crystallography Open Database"}, "values": {"sites": {"Ir": {"isomer_shift_mm_per_s": 1.2, "quadrupole_splitting_mm_per_s": 0, "contact_hyperfine_field_T": null}}}, "ground_state": {"method": "r²SCAN", "program": "our DFT code", "energy_above_hull_meV_per_atom": 0, "magnetic_order_without_4f_moments": "ferromagnetic", "kind_of_order_is_decided_in_this_method": false}, "notes_on_the_results": {"notes": ["At Ir the calculation gives a contact hyperfine field of +0.1 T, counted as positive along the crystal's net spin moment.", "By Löwdin's projections, Ir's d orbitals hold 8.10 electrons. These counts move charge from anions to cations, so they compare only between sites with like neighbours, and to about 0.03 electron.", "The isomer shift is against Ir metal, from the density at the nucleus by a straight line that is fitted to the measured shifts of 7 sites. So few sites make the known error itself unsure, and five of them are complex ions, which we calculated in salts of our own choice. Any hyperfine field from the 4f moments of Tm is left out.", "The remaining notes are on the crystal's structure and ground state.", "The magnetic order is undecided, since the lowest states are too close to rank with confidence. DFT often gives a metal weak moments, outside its 4f shells, that the real one lacks, so this one's may not be real."]}, "run_times": {"this_property": ["Our DFT code, r²SCAN single point with electric field gradients, 2 runs (2 atoms, spin-polarised, 800 eV cutoff): 59 s (9,826 k-points) and 2.1 min (27,436 k-points) on 4 vCPUs (AMD EPYC).", "Our DFT code, r²SCAN single point (2 atoms, 5,488 k-points, spin-polarised): 18 s on 4 vCPUs (AMD EPYC).", "Together these used 14 vCPU-minutes."]}}